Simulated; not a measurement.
{"formula": "Ca3MnP3", "space_group": "Imm2", "property": "band gap", "method": {"name": "HSE06, without phonons or spin–orbit coupling", "program": "dft", "known_error": "In our tests HSE06 and r²SCAN disagreed on which magnets are half-metals, as on Co₂MnSi and Co₂FeSi, and we have no test of one spin's gap against measurement."}, "notes": ["The run keeps the crystal's symmetry, so it could miss a gap that needs orbitals or charges to order.", "HSE06 exaggerates a metal's splitting of the spins, and can make a half-metal of one that really has no such gap, or no moments.", "The remaining notes are on the crystal's structure and ground state.", "r²SCAN can give a metal moments that are too large, or that the real one lacks, and can choose the wrong order."], "structure": {"cell": {"a": 4.204, "b": 12.749, "c": 6.049}, "sites": [["Ca", "2a", 0, 0, 0], ["Ca", "4d", 0, 0.3049, 0.1362], ["Mn", "2b", 0, 0.5, 0.8473], ["P", "2a", 0, 0, 0.5331], ["P", "4d", 0, 0.3488, 0.6211]], "relaxed_in": "r²SCAN", "starting_structure": "a calculated one from the Open Quantum Materials Database"}, "values": {"band_gap_eV": 0.0, "gap_of_one_spin_eV": 2.21}, "ground_state": {"method": "r²SCAN", "program": "dft", "energy_above_hull_meV_per_atom": 89, "band_gap_eV": 0.0, "magnetic_order": "ferromagnetic"}, "notes_on_the_results": {"notes": ["It is a half-metal in HSE06: the minority spin has a gap of 2.21 eV, with the Fermi level about 0.7 eV above the gap's lower edge.", "In r²SCAN it is a half-metal too."]}, "run_times": {"this_property": ["HSE06 single point with band energies (7 atoms, 135 k-points, bands at 12 k-points, spin-polarised): 57 s on 16 vCPUs (AMD EPYC).", "HSE06 single point (7 atoms, 135 k-points, spin-polarised): 31 s on 16 vCPUs (AMD EPYC).", "Together these used 23 vCPU-minutes."]}}